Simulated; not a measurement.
{"formula": "C10H7N3", "space_group": "P-1", "property": "spin–orbit splittings at the band edges", "method": {"name": "r²SCAN with spin–orbit coupling", "program": "dft", "known_error": "In our tests on 11 semiconductors with no atom heavier than tellurium, r²SCAN's split-off energies were typically 5% under the measured ones (in Carrier and Wei, arXiv:cond-mat/0403409), while its gaps are usually too narrow, and its spin splittings have had only one test against measurement (Sakano et al., arXiv:1205.3005)."}, "notes": ["The bands, and so the gap, were made self-consistent with spin–orbit coupling, with no atom moved.", "The crystal has an inversion, which with time reversal keeps every level twofold, so no band's spins are split.", "Coordinates of k are in the reciprocal axes of the conventional cell.", "The remaining notes are on the crystal's structure and ground state.", "In a crystal of molecules, the gap in r²SCAN+rVV10 was typically 35 to 45% narrower than by G₀W₀ in our tests."], "structure": {"cell": {"a": 6.698, "b": 7.092, "c": 9.845, "alpha": 70.93, "beta": 71.3, "gamma": 64.24}, "sites": [["C", "2i", 0.0263, 0.2217, 0.3638], ["C", "2i", 0.0705, 0.2299, 0.0711], ["C", "2i", 0.1255, 0.7893, 0.8246], ["C", "2i", 0.1462, 0.7936, 0.6803], ["C", "2i", 0.2192, 0.2389, 0.2645], ["C", "2i", 0.2452, 0.2446, 0.1157], ["C", "2i", 0.2764, 0.254, 0.8375], ["C", "2i", 0.3006, 0.2563, 0.6872], ["C", "2i", 0.3466, 0.6977, 0.2329], ["C", "2i", 0.4524, 0.273, 0.8791], ["H", "2i", 0.0073, 0.2205, 0.4775], ["H", "2i", 0.2554, 0.7975, 0.8634], ["H", "2i", 0.2286, 0.6935, 0.1805], ["H", "2i", 0.2954, 0.8092, 0.5991], ["H", "2i", 0.2607, 0.8283, 0.2915], ["H", "2i", 0.3513, 0.2492, 0.2992], ["H", "2i", 0.3985, 0.5494, 0.3159], ["N", "2i", 0.0911, 0.2334, 0.9293], ["N", "2i", 0.3264, 0.258, 0.565], ["N", "2i", 0.4346, 0.2652, 0.0175]], "relaxed_in": "r²SCAN+rVV10", "starting_structure": "a measured one from the Crystallography Open Database"}, "values": {"r²SCAN_gap_without_the_coupling_eV": 2.59, "r²SCAN_gap_with_the_coupling_eV": 2.59, "valence_top_at": "zone-boundary point k = (0.5, 0.5, 0)", "conduction_bottom_at": "near k = (0.38, −0.21, 0.17)", "valence_spin_splitting_meV": 0, "valence_spin_splitting_coefficient_α_eV_Å": 0, "conduction_spin_splitting_meV": 0, "conduction_spin_splitting_coefficient_α_eV_Å": 0}, "ground_state": {"method": "r²SCAN+rVV10", "program": "dft", "energy_above_hull_meV_per_atom": 245, "magnetic_order": "none"}, "notes_on_the_results": {"notes": ["Without the coupling, neither edge is a threefold level that lies clear of the other bands, so no split-off energy is given.", "The remaining notes are on the crystal's structure and ground state.", "Its volume ends 8% smaller than in the measured structure from which it began. The calculation leaves out thermal and zero-point expansion."]}, "run_times": {"this_property": ["r²SCAN single point, 2 runs (40 atoms): 7 s (36 k-points) and 12 s (108 k-points) on 16 vCPUs (AMD EPYC).", "r²SCAN single point with band energies, 3 runs (40 atoms, 36 k-points): from 7 s (bands at 15 k-points) to 16 s (bands at 105 k-points) on 16 vCPUs (AMD EPYC), summing to 32 s.", "r²SCAN+SOC single point with band energies (40 atoms, 36 k-points, with a search for the band edges over many further k-points): 19 s on 16 vCPUs (AMD EPYC).", "Together these used 19 vCPU-minutes."]}}